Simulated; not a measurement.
{"material": "RhSi on Ga₂AsP(110)", "family": "semiconductors under one contact", "design": {"semiconductor": "Ga2AsP", "face": "(110)", "contact": "RhSi"}, "name": "RhSi on Ga₂AsP(110)", "semiconductor": "Ga2AsP", "semiconductor_face": "(110)", "contact": "RhSi", "contact_structure": "FeSi type", "contact_space_group": "P2_13", "spin": "none, so any magnetic order is left out", "terminating_element": null, "segregated_element": null, "method": "Periodic cells of alternating semiconductor and contact, each with two interfaces and its own orientation of the contact, which takes the strain. The learned potential PET-MAD chose each cell's endings and arrangement. Our DFT code then relaxed all but the semiconductor's middle in r²SCAN (PAW, 480 eV). A barrier joins r²SCAN's Fermi level to the bulk's HSE06 band edges through the electrostatic potential in that middle, with spin–orbit coupling in the valence edge. It and the interface energy are means of the cell's two interfaces. The interface energy is against the bulk semiconductor and the strained contact, whose strain energy is the learned potential's, at the chemical potentials given, which are in the middle of any range that is left free, and against the pure element for any added atoms. That with no reservoir has each cell at the potentials that favour it least, of those that the two crystals allow with the difference between the two mixed elements held as given. A relaxation has settled once its forces are under 0.12 eV/Å and the next step promises under 0.03 eV, or once they are under 0.35 eV/Å and two steps have gained under 0.03 eV.", "check_against_measurements": {"summary": "The calculated electron barriers were compared with 84 published values, for cleanly laid metals and a few silicides on 16 semiconductors, and their difference between two semiconductors under one contact was 0.42 eV off (root mean square), or 0.38 eV without two partly finished cases. Diamond, SiC, GaN and ZnO were then set aside, as their barriers had been 0.6 to 1.2 eV off in separate checks of changing the contact, and on the other eleven it was 0.30 eV off, against 0.58 eV for predicting none, with barriers that were 0.16 eV too low on average, and nearly 0.4 eV on ZnS, ZnTe and CdTe. The difference between two contacts on one III–V crystal was worse than predicting none, and so was that between two nitrides or other such compounds on Si or Ge. On Ge, counting a later comparison, six of the seven contacts that were calculated under 0.35 eV measure 0.49 to 0.60. The ordered alloys, InAs, GaSb, AlSb, AlP, BP, BAs, BeTe, CdSe, the polar faces of CdS, compound contacts on any of these but Si and Ge, hole barriers, interface energies and the effect of changing the face are unchecked.", "properties": {"electron barrier": {"bar": "missed, with an error in a change of 0.42 eV, against a bar of 0.40 and 1.50 for predicting no change, once two partly finished cases are counted", "least_change_taken_as_resolved": "0.45 eV"}}, "failed": {"a barrier's change between two contacts on one III–V crystal": "an error in a change of 0.22 eV, against a bar of 0.40 and 0.17 for predicting no change", "a barrier's change between two nitrides or other such compounds on Si or Ge": "an error in a change of 0.36 eV, against a bar of 0.40 and 0.26 for predicting no change"}}, "notes": ["arsenic's chemical potential is against its layers as r²SCAN relaxed them, which lie much further apart than in grey arsenic", "every interface is clean and at 0 K; the search lets the outer 3 to 4 Å of each crystal mix, which for a reactive metal can take up most or all of the contact, as that may be only 11 Å thick", "the search is short and can miss the lowest arrangement, and the barriers have no image lowering or band bending", "the k-mesh is shifted to leave out the zone's centre, so states at a band's very edge aren't sampled; a negative barrier means that the Fermi level lies in the band, and its size is rough", "VASP supplied the band edges' small steps from the k-mesh to the true extrema, and the spin–orbit shift", "the two mixed elements' chemical potentials differ as the energies of formation of GaAs and GaP do, or as nearly as the contact allows", "Ga₂AsP is an ordered crystal, which stands for the alloy with equal parts"], "electron_barrier_eV": 1.12, "hole_barrier_eV": 0.68, "hse06_band_gap_eV": 1.81, "interface_energy_J_per_m2": 1.28, "interface_energy_with_no_reservoir_J_per_m2": 1.79, "values_are": "means over the cells", "cells_without_a_result": 0, "barrier_standard_error_eV": 0.08, "barrier_standard_error_is": "from the 0.14 eV by which such a contact's cells usually scatter", "chemical_potentials_against_the_elements_eV": {"Ga": -0.44, "As": -0.44, "P": -0.59, "Rh": -0.81, "Si": -0.81}, "cells": [{"contact_face": "(110)", "contact_strains_percent": [2.9, 2.8], "area_angstrom2": 65.6, "formula": "As21Ga43P21Rh39Si34", "electron_barrier_eV": 1.19, "hole_barrier_eV": 0.62, "interface_energy_J_per_m2": 1.21, "k_mesh": [4, 4, 1], "largest_force_eV_per_angstrom": 0.086, "relaxation_settled": true, "thickest_mixed_layer_angstrom": 0.0, "contact_atoms": 73, "contact_atoms_over_3.6_angstrom_from_the_semiconductors": 48, "structure_from_the_learned_potential": {"lattice_angstrom": [[3.93, 5.561, 0.0], [-7.861, 5.561, 0.0], [0.379, 3.537, 42.928]], "species": ["Rh", "Rh", "Rh", "Rh", "Si", "Si", "Si", "Si", "Si", "Si", "Rh", "Si", "Si", "Rh", "Rh", "Rh", "Rh", "Rh", "Rh", "Ga", "Ga", "P", "P", "Ga", "P", "As", "Ga", "As", "Ga", "Ga", "As", "P", "Ga", "P", "Ga", "P", "Ga", "Ga", "Ga", "Ga", "As", "As", "As", "Ga", "P", "Ga", "P", "Ga", "P", "As", "Ga", "As", "Ga", "As", "Ga", "Ga", "P", "Ga", "P", "Ga", "P", "As", "Ga", "As", "Ga", "As", "Ga", "Ga", "P", "Ga", "P", "Ga", "P", "As", "Ga", "As", "Ga", "As", "Ga", "Ga", "P", "Ga", "P", "Ga", "P", "As", "As", "As", "Ga", "Ga", "Ga", "Ga", "Ga", "P", "P", "Ga", "P", "As", "As", "Ga", "Ga", "As", "Ga", "Ga", "Rh", "Rh", "Si", "Si", "Rh", "Rh", "Rh", "Rh", "Si", "Si", "Rh", "Rh", "Si", "Si", "Si", "Si", "Si", "Rh", "Rh", "Si", "Rh", "Rh", "Rh", "Rh", "Rh", "Rh", "Si", "Si", "Si", "Si", "Si", "Si", "Si", "Si", "Rh", "Rh", "Rh", "Rh", "Rh", "Rh", "Rh", "Rh", "Si", "Si", "Si", "Si", "Si", "Si", "Si", "Si", "Rh", "Rh", "Rh", "Rh"], "cartesian_positions_angstrom": [[-0.889, 6.299, -18.821], [-4.772, 9.066, -18.678], [-4.284, 3.527, -17.952], [-0.386, 0.739, -17.9], [-2.016, 4.291, -17.92], [-5.956, 7.128, -17.849], [0.869, 7.128, -17.253], [-2.999, 9.909, -17.225], [1.951, 4.443, -16.832], [-1.876, 7.026, -16.664], [-0.364, 5.03, -16.408], [-4.322, 5.305, -16.37], [-0.35, 2.57, -16.12], [-4.18, 7.668, -16.134], [-6.628, 6.322, -15.615], [-2.766, 3.639, -15.469], [2.117, 6.396, -15.437], [-1.746, 9.04, -15.402], [1.513, 3.508, -14.781], [-3.987, 10.101, -14.41], [-1.11, 5.072, -14.107], [-5.206, 7.116, -14.031], [1.021, 7.542, -13.788], [-4.129, 4.91, -13.767], [-1.21, 7.435, -13.659], [-0.029, 4.064, -12.051], [-5.754, 8.294, -11.911], [-3.835, 9.76, -11.898], [-2.038, 2.707, -11.69], [-1.878, 8.357, -11.58], [-3.89, 4.263, -11.475], [-5.924, 7.022, -9.87], [-0.008, 5.498, -9.956], [1.947, 6.859, -9.824], [-3.901, 11.161, -9.895], [-1.908, 6.935, -9.728], [-3.941, 5.772, -9.668], [-1.978, 2.696, -7.871], [-5.898, 8.323, -7.876], [-1.928, 8.313, -7.806], [-0.02, 4.145, -7.914], [-3.908, 9.732, -7.899], [-3.913, 4.194, -7.815], [-3.926, 5.623, -5.865], [-1.958, 6.948, -5.874], [0.007, 0.039, -5.913], [-5.894, 6.961, -5.912], [-0.006, 5.589, -5.919], [1.961, 6.933, -5.899], [-3.93, 4.171, -3.931], [-1.965, 8.293, -3.931], [-3.93, 9.732, -3.931], [-5.896, 8.293, -3.931], [0.0, 4.171, -3.931], [-1.965, 2.732, -3.931], [-3.93, 5.61, -1.965], [-1.965, 6.951, -1.965], [0.0, 0.049, -1.965], [-5.896, 6.951, -1.965], [0.0, 5.61, -1.965], [1.965, 6.951, -1.965], [-3.93, 4.171, 0.0], [-1.965, 8.293, 0.0], [-3.93, 9.732, 0.0], [-5.896, 8.293, 0.0], [0.0, 4.171, 0.0], [-1.965, 2.732, 0.0], [-3.93, 5.61, 1.965], [-1.965, 6.951, 1.965], [0.0, 0.049, 1.965], [-5.896, 6.951, 1.965], [0.0, 5.61, 1.965], [1.965, 6.951, 1.965], [-3.93, 4.171, 3.931], [-1.965, 8.293, 3.931], [-3.93, 9.732, 3.931], [-5.896, 8.293, 3.931], [0.0, 4.171, 3.931], [-1.965, 2.732, 3.931], [-3.936, 5.62, 5.859], [-1.966, 6.939, 5.894], [-0.006, 0.058, 5.876], [-5.903, 6.962, 5.898], [0.003, 5.596, 5.929], [1.963, 6.964, 5.942], [-3.94, 4.143, 7.773], [-3.926, 9.723, 7.814], [-0.01, 4.179, 7.944], [-5.91, 8.328, 7.855], [-1.966, 8.281, 7.862], [-1.97, 2.72, 7.97], [-3.966, 5.662, 9.634], [-3.949, 11.276, 9.663], [-1.972, 6.877, 9.804], [-5.919, 7.009, 9.823], [0.042, 5.612, 9.938], [1.976, 7.0, 10.016], [-4.084, 4.049, 11.408], [-4.005, 9.713, 11.552], [-2.021, 8.064, 11.829], [-5.962, 8.133, 12.008], [-0.044, 4.189, 12.055], [-1.551, 2.03, 12.519], [-5.385, 5.431, 12.816], [-7.742, 5.873, 13.516], [-3.688, 2.919, 13.522], [0.045, 6.186, 13.684], [-3.766, 9.061, 13.842], [-2.287, 7.209, 14.287], [-5.223, 7.286, 14.347], [1.586, 4.429, 14.357], [-1.283, 4.366, 14.368], [-3.486, 5.186, 14.873], [0.392, 2.392, 14.986], [-1.877, 1.595, 15.187], [-5.762, 4.427, 15.176], [3.36, 5.261, 15.732], [-0.531, 8.043, 15.732], [0.341, 5.138, 16.197], [-3.561, 7.863, 16.21], [-1.874, 3.354, 16.75], [-5.88, 8.496, 16.828], [-1.956, 5.745, 16.776], [-5.804, 6.126, 16.811], [-3.398, 9.882, 17.589], [0.533, 7.115, 17.622], [-4.394, 4.315, 17.651], [-0.475, 1.541, 17.642], [-3.881, 7.103, 18.451], [0.021, 4.34, 18.431], [-1.622, 7.884, 18.425], [2.299, 5.096, 18.41], [1.304, 2.363, 19.035], [-2.59, 5.128, 19.012], [-5.557, 5.155, 19.492], [-1.634, 2.365, 19.496], [-3.879, 8.869, 20.09], [0.034, 6.089, 20.094], [-3.909, 11.242, 20.081], [0.02, 8.458, 20.12], [-5.382, 7.121, 20.897], [-1.456, 4.33, 20.903], [-2.451, 7.075, 20.93], [1.479, 4.317, 20.913], [-1.974, 9.894, 21.708], [2.044, 7.1, 21.727], [-3.616, 5.076, 21.755], [0.333, 2.32, 21.739], [3.282, 5.114, 22.323], [-0.68, 7.912, 22.345], [-3.612, 7.926, 22.781], [0.34, 5.094, 22.815], [-5.881, 6.072, 23.434], [-1.914, 3.279, 23.419], [-5.899, 8.454, 23.399], [-1.946, 5.66, 23.404], [-3.442, 9.87, 24.205], [0.537, 7.069, 24.155]]}, "structure_relaxed_in_r2scan": {"lattice_angstrom": [[3.93, 5.561, 0.0], [-7.861, 5.561, 0.0], [0.33, 3.616, 42.752]], "species": ["Rh", "Rh", "Rh", "Rh", "Si", "Si", "Si", "Si", "Si", "Si", "Rh", "Si", "Si", "Rh", "Rh", "Rh", "Rh", "Rh", "Rh", "Ga", "Ga", "P", "P", "Ga", "P", "As", "Ga", "As", "Ga", "Ga", "As", "P", "Ga", "P", "Ga", "P", "Ga", "Ga", "Ga", "Ga", "As", "As", "As", "Ga", "P", "Ga", "P", "Ga", "P", "As", "Ga", "As", "Ga", "As", "Ga", "Ga", "P", "Ga", "P", "Ga", "P", "As", "Ga", "As", "Ga", "As", "Ga", "Ga", "P", "Ga", "P", "Ga", "P", "As", "Ga", "As", "Ga", "As", "Ga", "Ga", "P", "Ga", "P", "Ga", "P", "As", "As", "As", "Ga", "Ga", "Ga", "Ga", "Ga", "P", "P", "Ga", "P", "As", "As", "Ga", "Ga", "As", "Ga", "Ga", "Rh", "Rh", "Si", "Si", "Rh", "Rh", "Rh", "Rh", "Si", "Si", "Rh", "Rh", "Si", "Si", "Si", "Si", "Si", "Rh", "Rh", "Si", "Rh", "Rh", "Rh", "Rh", "Rh", "Rh", "Si", "Si", "Si", "Si", "Si", "Si", "Si", "Si", "Rh", "Rh", "Rh", "Rh", "Rh", "Rh", "Rh", "Rh", "Si", "Si", "Si", "Si", "Si", "Si", "Si", "Si", "Rh", "Rh", "Rh", "Rh"], "cartesian_positions_angstrom": [[-0.734, 6.216, -18.893], [-4.621, 8.974, -18.763], [-4.347, 3.43, -17.907], [-0.445, 0.648, -17.883], [-2.011, 4.292, -17.939], [-5.901, 7.086, -17.875], [0.921, 7.092, -17.274], [-2.932, 9.878, -17.25], [1.974, 4.453, -16.93], [-1.811, 7.039, -16.693], [-0.371, 5.025, -16.408], [-4.266, 5.265, -16.369], [-0.318, 2.54, -16.183], [-4.129, 7.626, -16.148], [-6.57, 6.322, -15.648], [-2.745, 3.587, -15.468], [2.107, 6.394, -15.427], [-1.708, 9.053, -15.382], [1.554, 3.502, -14.911], [-3.954, 10.117, -14.394], [-1.085, 5.064, -14.106], [-5.173, 7.151, -14.022], [1.028, 7.515, -13.766], [-4.15, 4.971, -13.777], [-1.206, 7.43, -13.654], [-0.051, 4.073, -12.019], [-5.795, 8.278, -11.899], [-3.87, 9.754, -11.887], [-2.046, 2.706, -11.67], [-1.892, 8.365, -11.589], [-3.899, 4.276, -11.495], [-5.941, 7.023, -9.851], [-0.032, 5.511, -9.941], [1.931, 6.86, -9.806], [-3.915, 11.163, -9.888], [-1.923, 6.953, -9.726], [-3.954, 5.78, -9.676], [-1.992, 2.697, -7.864], [-5.916, 8.324, -7.867], [-1.939, 8.318, -7.804], [-0.036, 4.154, -7.904], [-3.923, 9.735, -7.898], [-3.921, 4.202, -7.821], [-3.932, 5.624, -5.868], [-1.965, 6.956, -5.871], [-0.002, 0.039, -5.914], [-5.902, 6.962, -5.905], [-0.016, 5.594, -5.917], [1.954, 6.937, -5.893], [-3.93, 4.171, -3.931], [-1.965, 8.293, -3.931], [-3.93, 9.732, -3.931], [-5.896, 8.293, -3.931], [0.0, 4.171, -3.931], [-1.965, 2.732, -3.931], [-3.93, 5.61, -1.965], [-1.965, 6.951, -1.965], [0.0, 0.049, -1.965], [-5.896, 6.951, -1.965], [0.0, 5.61, -1.965], [1.965, 6.951, -1.965], [-3.93, 4.171, 0.0], [-1.965, 8.293, 0.0], [-3.93, 9.732, 0.0], [-5.896, 8.293, 0.0], [0.0, 4.171, 0.0], [-1.965, 2.732, 0.0], [-3.93, 5.61, 1.965], [-1.965, 6.951, 1.965], [0.0, 0.049, 1.965], [-5.896, 6.951, 1.965], [0.0, 5.61, 1.965], [1.965, 6.951, 1.965], [-3.93, 4.171, 3.931], [-1.965, 8.293, 3.931], [-3.93, 9.732, 3.931], [-5.896, 8.293, 3.931], [0.0, 4.171, 3.931], [-1.965, 2.732, 3.931], [-3.939, 5.617, 5.858], [-1.97, 6.938, 5.89], [-0.004, 0.052, 5.882], [-5.902, 6.959, 5.894], [0.001, 5.601, 5.93], [1.968, 6.962, 5.94], [-3.942, 4.127, 7.763], [-3.922, 9.722, 7.827], [-0.004, 4.185, 7.94], [-5.908, 8.324, 7.848], [-1.968, 8.258, 7.867], [-1.966, 2.721, 7.96], [-3.981, 5.631, 9.624], [-3.959, 11.291, 9.672], [-1.976, 6.836, 9.788], [-5.916, 6.991, 9.799], [0.064, 5.62, 9.938], [1.976, 7.031, 10.019], [-4.155, 4.064, 11.44], [-4.028, 9.701, 11.527], [-2.075, 8.056, 11.793], [-5.942, 8.101, 11.99], [0.0, 4.204, 12.091], [-1.604, 2.043, 12.58], [-5.383, 5.452, 12.89], [-7.767, 5.89, 13.527], [-3.781, 2.89, 13.552], [-0.053, 6.162, 13.664], [-3.796, 9.059, 13.823], [-2.352, 7.161, 14.214], [-5.255, 7.319, 14.422], [1.479, 4.376, 14.316], [-1.341, 4.29, 14.43], [-3.525, 5.17, 14.956], [0.312, 2.335, 15.027], [-2.02, 1.527, 15.19], [-5.845, 4.414, 15.195], [3.336, 5.194, 15.73], [-0.594, 7.978, 15.771], [0.382, 5.184, 16.195], [-3.526, 7.925, 16.182], [-1.91, 3.379, 16.722], [-5.86, 8.688, 16.784], [-1.895, 5.932, 16.736], [-5.835, 6.18, 16.797], [-3.295, 9.838, 17.69], [0.638, 7.07, 17.747], [-4.282, 4.288, 17.497], [-0.357, 1.502, 17.452], [-4.038, 7.065, 18.372], [-0.14, 4.288, 18.356], [-1.63, 7.918, 18.38], [2.298, 5.136, 18.371], [1.354, 2.372, 18.981], [-2.543, 5.142, 18.959], [-5.506, 5.172, 19.411], [-1.577, 2.38, 19.407], [-3.879, 8.93, 20.0], [0.06, 6.144, 20.02], [-3.865, 11.465, 20.006], [0.064, 8.666, 20.043], [-5.276, 7.082, 20.952], [-1.338, 4.304, 20.946], [-2.337, 7.052, 20.681], [1.596, 4.286, 20.666], [-2.097, 9.842, 21.596], [1.919, 7.058, 21.625], [-3.616, 5.127, 21.61], [0.323, 2.358, 21.622], [3.317, 5.124, 22.211], [-0.629, 7.91, 22.22], [-3.556, 7.94, 22.63], [0.393, 5.14, 22.656], [-5.85, 6.142, 23.279], [-1.903, 3.358, 23.254], [-5.873, 8.676, 23.264], [-1.923, 5.886, 23.269], [-3.326, 9.867, 24.142], [0.634, 7.076, 24.126]]}}, {"contact_face": "(110)", "contact_strains_percent": [2.9, 2.8], "area_angstrom2": 65.6, "formula": "As21Ga39P18Rh38Si33", "electron_barrier_eV": 1.11, "hole_barrier_eV": 0.7, "interface_energy_J_per_m2": 1.3, "rough_electron_barriers_at_the_semiconductors_upper_and_lower_faces_from_the_field_in_its_middle_eV": [1.17, 1.04], "k_mesh": [4, 4, 1], "largest_force_eV_per_angstrom": 0.095, "relaxation_settled": true, "thickest_mixed_layer_angstrom": 0.0, "contact_atoms": 71, "contact_atoms_over_3.6_angstrom_from_the_semiconductors": 46, "structure_from_the_learned_potential": {"lattice_angstrom": [[3.93, 5.561, 0.0], [-7.861, 5.561, 0.0], [4.271, 0.252, 40.424]], "species": ["Si", "Si", "Si", "Si", "Rh", "Rh", "Si", "Si", "Rh", "Rh", "Rh", "Rh", "Si", "Rh", "Rh", "Ga", "Ga", "Ga", "As", "As", "As", "P", "P", "P", "Ga", "Ga", "Ga", "Ga", "Ga", "Ga", "As", "As", "As", "Ga", "P", "Ga", "P", "Ga", "P", "As", "Ga", "As", "Ga", "As", "Ga", "Ga", "P", "Ga", "P", "Ga", "P", "As", "Ga", "As", "Ga", "As", "Ga", "Ga", "P", "Ga", "P", "Ga", "P", "As", "Ga", "As", "Ga", "As", "Ga", "Ga", "P", "Ga", "P", "Ga", "P", "As", "As", "As", "Ga", "Ga", "Ga", "Ga", "Ga", "P", "Ga", "P", "P", "As", "As", "Ga", "As", "Ga", "Ga", "Rh", "Rh", "Rh", "Rh", "Rh", "Rh", "Si", "Si", "Si", "Si", "Si", "Si", "Si", "Si", "Rh", "Rh", "Rh", "Rh", "Rh", "Rh", "Rh", "Rh", "Si", "Si", "Si", "Si", "Si", "Si", "Si", "Si", "Rh", "Rh", "Rh", "Rh", "Rh", "Rh", "Rh", "Rh", "Si", "Si", "Si", "Si", "Si", "Si", "Si", "Si", "Rh", "Rh", "Rh", "Rh", "Rh", "Rh", "Rh", "Rh", "Si", "Si"], "cartesian_positions_angstrom": [[-3.258, 4.932, -15.706], [0.629, 2.168, -15.576], [-0.32, 4.894, -15.287], [-4.372, 7.656, -15.288], [-2.037, 7.056, -14.776], [1.901, 4.272, -14.734], [2.004, 6.715, -14.552], [-2.088, 9.544, -14.567], [-3.458, 3.028, -13.912], [-7.579, 5.807, -13.894], [-4.512, 5.701, -13.876], [-0.5, 3.065, -13.606], [-2.236, 4.986, -13.193], [-0.048, 5.899, -13.164], [-3.784, 8.488, -13.204], [-6.042, 7.391, -12.556], [-1.647, 7.703, -12.193], [-2.148, 1.929, -12.019], [-4.527, 10.244, -11.889], [-4.166, 4.367, -11.802], [0.838, 4.254, -11.716], [-5.888, 6.961, -9.994], [-1.9, 6.949, -9.872], [1.977, 7.009, -9.718], [-3.896, 5.692, -9.742], [-3.908, 11.238, -9.716], [0.053, 5.623, -9.739], [-5.904, 8.25, -7.949], [-1.944, 8.292, -7.897], [-1.972, 2.813, -7.797], [-3.936, 9.686, -7.868], [-3.941, 4.202, -7.834], [0.026, 4.155, -7.82], [-3.938, 5.632, -5.873], [-1.959, 6.956, -5.908], [0.008, 0.032, -5.904], [-5.901, 6.958, -5.924], [0.01, 5.617, -5.879], [1.974, 6.95, -5.893], [-3.93, 4.171, -3.931], [-1.965, 8.293, -3.931], [-3.93, 9.732, -3.931], [-5.896, 8.293, -3.931], [0.0, 4.171, -3.931], [-1.965, 2.732, -3.931], [-3.93, 5.61, -1.965], [-1.965, 6.951, -1.965], [0.0, 0.049, -1.965], [-5.896, 6.951, -1.965], [0.0, 5.61, -1.965], [1.965, 6.951, -1.965], [-3.93, 4.171, 0.0], [-1.965, 8.293, 0.0], [-3.93, 9.732, 0.0], [-5.896, 8.293, 0.0], [0.0, 4.171, 0.0], [-1.965, 2.732, 0.0], [-3.93, 5.61, 1.965], [-1.965, 6.951, 1.965], [0.0, 0.049, 1.965], [-5.896, 6.951, 1.965], [0.0, 5.61, 1.965], [1.965, 6.951, 1.965], [-3.93, 4.171, 3.931], [-1.965, 8.293, 3.931], [-3.93, 9.732, 3.931], [-5.896, 8.293, 3.931], [0.0, 4.171, 3.931], [-1.965, 2.732, 3.931], [-3.932, 5.621, 5.874], [-1.972, 6.954, 5.888], [-0.005, 0.06, 5.895], [-5.891, 6.96, 5.923], [-0.011, 5.588, 5.89], [1.949, 6.931, 5.903], [-3.918, 4.141, 7.811], [-0.017, 4.095, 7.825], [-3.956, 9.797, 7.9], [-2.006, 8.382, 7.783], [-1.991, 2.682, 7.889], [-5.852, 8.293, 7.924], [-3.905, 5.595, 9.72], [-0.051, 5.582, 9.703], [-1.981, 7.018, 9.689], [-3.919, 11.212, 9.894], [-5.831, 6.944, 9.906], [1.909, 6.904, 9.901], [-0.509, 4.426, 11.778], [-2.996, 4.43, 11.811], [-2.484, 7.799, 11.846], [-3.076, 10.311, 11.966], [0.992, 7.476, 12.056], [-5.649, 7.193, 12.376], [0.714, 3.247, 13.523], [-3.236, 6.081, 13.529], [-0.242, 6.105, 13.579], [-4.108, 8.804, 13.618], [-7.484, 5.971, 14.139], [-3.59, 3.311, 14.206], [2.015, 5.136, 14.188], [-1.871, 7.893, 14.428], [-1.114, 2.367, 14.654], [-5.081, 5.225, 14.7], [-1.936, 5.106, 15.237], [-5.892, 7.956, 15.302], [-3.63, 9.785, 15.842], [0.343, 7.018, 15.853], [0.329, 4.634, 15.968], [-3.628, 7.385, 15.998], [-6.105, 5.988, 16.719], [-2.124, 3.18, 16.692], [2.796, 6.001, 16.648], [-1.133, 8.776, 16.717], [-5.594, 8.777, 17.574], [-1.675, 5.958, 17.555], [0.022, 2.425, 17.479], [-3.931, 5.229, 17.495], [-2.909, 7.957, 18.17], [1.018, 5.206, 18.138], [-3.946, 10.716, 18.564], [0.002, 7.92, 18.58], [-5.606, 7.001, 19.198], [-1.668, 4.213, 19.188], [-5.569, 4.613, 19.183], [-1.63, 1.82, 19.165], [-4.103, 8.762, 20.024], [-0.166, 5.973, 20.018], [0.823, 3.219, 20.052], [-3.1, 6.012, 20.042], [-7.55, 5.978, 20.789], [-3.606, 3.204, 20.789], [1.99, 5.203, 20.846], [-1.943, 7.996, 20.86], [-4.896, 5.171, 21.418], [-0.973, 2.377, 21.419], [-5.883, 7.968, 21.926], [-1.98, 5.167, 21.917], [-3.596, 9.775, 22.465], [0.292, 7.002, 22.468], [-3.613, 7.407, 22.528], [0.316, 4.618, 22.518], [-6.07, 5.999, 23.269], [-2.157, 3.191, 23.27], [2.807, 5.986, 23.242], [-1.163, 8.794, 23.223], [-5.525, 8.74, 24.177], [-1.694, 6.009, 24.133], [0.013, 2.469, 24.17], [-3.94, 5.215, 24.159]]}, "structure_relaxed_in_r2scan": {"lattice_angstrom": [[3.93, 5.561, 0.0], [-7.861, 5.561, 0.0], [4.129, 0.448, 40.082]], "species": ["Si", "Si", "Si", "Si", "Rh", "Rh", "Si", "Si", "Rh", "Rh", "Rh", "Rh", "Si", "Rh", "Rh", "Ga", "Ga", "Ga", "As", "As", "As", "P", "P", "P", "Ga", "Ga", "Ga", "Ga", "Ga", "Ga", "As", "As", "As", "Ga", "P", "Ga", "P", "Ga", "P", "As", "Ga", "As", "Ga", "As", "Ga", "Ga", "P", "Ga", "P", "Ga", "P", "As", "Ga", "As", "Ga", "As", "Ga", "Ga", "P", "Ga", "P", "Ga", "P", "As", "Ga", "As", "Ga", "As", "Ga", "Ga", "P", "Ga", "P", "Ga", "P", "As", "As", "As", "Ga", "Ga", "Ga", "Ga", "Ga", "P", "Ga", "P", "P", "As", "As", "Ga", "As", "Ga", "Ga", "Rh", "Rh", "Rh", "Rh", "Rh", "Rh", "Si", "Si", "Si", "Si", "Si", "Si", "Si", "Si", "Rh", "Rh", "Rh", "Rh", "Rh", "Rh", "Rh", "Rh", "Si", "Si", "Si", "Si", "Si", "Si", "Si", "Si", "Rh", "Rh", "Rh", "Rh", "Rh", "Rh", "Rh", "Rh", "Si", "Si", "Si", "Si", "Si", "Si", "Si", "Si", "Rh", "Rh", "Rh", "Rh", "Rh", "Rh", "Rh", "Rh", "Si", "Si"], "cartesian_positions_angstrom": [[-3.301, 4.976, -15.692], [0.631, 2.213, -15.542], [-0.385, 4.95, -15.296], [-4.408, 7.664, -15.302], [-2.056, 6.964, -14.711], [1.89, 4.287, -14.685], [2.011, 6.746, -14.598], [-2.124, 9.525, -14.593], [-3.567, 2.993, -13.915], [-7.571, 5.824, -13.933], [-4.524, 5.642, -13.825], [-0.511, 3.071, -13.564], [-2.237, 4.925, -13.176], [-0.037, 5.875, -13.141], [-3.83, 8.478, -13.216], [-6.012, 7.286, -12.46], [-1.69, 7.705, -12.206], [-2.118, 1.904, -12.026], [-4.558, 10.26, -11.925], [-4.142, 4.355, -11.759], [0.85, 4.221, -11.705], [-5.898, 6.933, -9.939], [-1.901, 6.952, -9.875], [1.955, 7.001, -9.704], [-3.887, 5.691, -9.716], [-3.932, 11.22, -9.718], [0.036, 5.598, -9.761], [-5.923, 8.244, -7.927], [-1.945, 8.287, -7.902], [-1.979, 2.795, -7.786], [-3.946, 9.672, -7.868], [-3.939, 4.196, -7.82], [0.012, 4.154, -7.82], [-3.939, 5.632, -5.872], [-1.96, 6.96, -5.91], [0.0, 0.025, -5.91], [-5.908, 6.951, -5.913], [0.003, 5.615, -5.881], [1.97, 6.945, -5.882], [-3.93, 4.171, -3.931], [-1.965, 8.293, -3.931], [-3.93, 9.732, -3.931], [-5.896, 8.293, -3.931], [0.0, 4.171, -3.931], [-1.965, 2.732, -3.931], [-3.93, 5.61, -1.965], [-1.965, 6.951, -1.965], [0.0, 0.049, -1.965], [-5.896, 6.951, -1.965], [0.0, 5.61, -1.965], [1.965, 6.951, -1.965], [-3.93, 4.171, 0.0], [-1.965, 8.293, 0.0], [-3.93, 9.732, 0.0], [-5.896, 8.293, 0.0], [0.0, 4.171, 0.0], [-1.965, 2.732, 0.0], [-3.93, 5.61, 1.965], [-1.965, 6.951, 1.965], [0.0, 0.049, 1.965], [-5.896, 6.951, 1.965], [0.0, 5.61, 1.965], [1.965, 6.951, 1.965], [-3.93, 4.171, 3.931], [-1.965, 8.293, 3.931], [-3.93, 9.732, 3.931], [-5.896, 8.293, 3.931], [0.0, 4.171, 3.931], [-1.965, 2.732, 3.931], [-3.918, 5.62, 5.873], [-1.958, 6.955, 5.867], [-0.004, 0.071, 5.885], [-5.884, 6.962, 5.91], [0.009, 5.6, 5.894], [1.966, 6.961, 5.932], [-3.891, 4.139, 7.798], [0.022, 4.142, 7.848], [-3.946, 9.787, 7.852], [-1.986, 8.389, 7.742], [-1.94, 2.7, 7.953], [-5.852, 8.292, 7.896], [-3.911, 5.609, 9.698], [-0.026, 5.684, 9.701], [-1.984, 7.019, 9.609], [-3.906, 11.167, 9.853], [-5.844, 6.931, 9.851], [1.974, 6.925, 9.993], [-0.654, 4.597, 11.761], [-3.136, 4.511, 11.812], [-1.925, 7.868, 11.815], [-3.108, 10.182, 11.924], [1.653, 7.407, 12.41], [-5.682, 7.296, 12.267], [0.546, 3.275, 13.385], [-3.408, 6.278, 13.416], [-0.473, 6.411, 13.464], [-4.286, 8.942, 13.62], [-7.577, 6.031, 13.995], [-3.731, 3.545, 14.061], [1.828, 5.203, 13.998], [-2.085, 8.114, 14.35], [-1.181, 2.601, 14.72], [-5.252, 5.444, 14.619], [-2.104, 5.339, 15.12], [-6.048, 8.109, 15.183], [-3.836, 9.953, 15.776], [0.176, 7.225, 15.718], [0.147, 4.775, 15.755], [-3.817, 7.464, 15.922], [-6.371, 6.241, 16.707], [-2.378, 3.473, 16.671], [2.56, 6.283, 16.341], [-1.338, 9.054, 16.485], [-5.673, 9.06, 17.386], [-1.689, 6.238, 17.396], [-0.151, 2.653, 17.358], [-4.083, 5.452, 17.382], [-3.098, 8.198, 18.054], [0.77, 5.431, 17.969], [-4.179, 10.96, 18.386], [-0.216, 8.139, 18.402], [-5.784, 7.187, 19.013], [-1.83, 4.386, 18.995], [-5.8, 4.603, 19.013], [-1.86, 1.783, 18.966], [-4.431, 9.062, 19.96], [-0.468, 6.271, 19.987], [0.484, 3.514, 19.656], [-3.412, 6.296, 19.675], [-7.529, 6.307, 20.57], [-3.586, 3.523, 20.558], [1.825, 5.41, 20.585], [-2.106, 8.21, 20.611], [-5.128, 5.442, 21.202], [-1.21, 2.63, 21.191], [-6.124, 8.222, 21.658], [-2.183, 5.406, 21.625], [-3.795, 9.971, 22.222], [0.105, 7.193, 22.227], [-3.813, 7.432, 22.264], [0.123, 4.584, 22.271], [-6.365, 6.319, 23.155], [-2.447, 3.486, 23.145], [2.498, 6.27, 22.816], [-1.445, 9.102, 22.832], [-5.528, 9.08, 23.913], [-1.719, 6.3, 23.827], [-0.133, 2.635, 23.86], [-4.072, 5.428, 23.828]]}}, {"contact_face": "(110)", "contact_strains_percent": [-3.0, -3.1], "area_angstrom2": 87.4, "formula": "As28Ga57P28Rh45Si39", "electron_barrier_eV": 1.07, "hole_barrier_eV": 0.74, "interface_energy_J_per_m2": 1.33, "rough_electron_barriers_at_the_semiconductors_upper_and_lower_faces_from_the_field_in_its_middle_eV": [1.12, 1.02], "k_mesh": [4, 2, 1], "largest_force_eV_per_angstrom": 0.048, "relaxation_settled": true, "thickest_mixed_layer_angstrom": 0.0, "contact_atoms": 84, "contact_atoms_over_3.6_angstrom_from_the_semiconductors": 49, "structure_from_the_learned_potential": {"lattice_angstrom": [[7.861, 0.0, 0.0], [0.0, 11.122, 0.0], [-0.652, -0.055, 39.98]], "species": ["Rh", "Rh", "Rh", "Si", "Si", "Si", "Si", "Si", "Si", "Si", "Si", "Si", "Si", "Si", "Rh", "Rh", "Si", "Rh", "Rh", "Rh", "Rh", "Rh", "Rh", "Rh", "As", "As", "Ga", "Ga", "As", "Ga", "Ga", "As", "Ga", "Ga", "P", "P", "P", "P", "Ga", "Ga", "Ga", "Ga", "Ga", "Ga", "As", "As", "As", "As", "Ga", "P", "Ga", "P", "Ga", "P", "Ga", "P", "As", "Ga", "As", "Ga", "As", "Ga", "As", "Ga", "Ga", "P", "Ga", "P", "Ga", "P", "Ga", "P", "As", "Ga", "As", "Ga", "As", "Ga", "As", "Ga", "Ga", "P", "Ga", "P", "Ga", "P", "Ga", "P", "As", "Ga", "As", "Ga", "As", "Ga", "As", "Ga", "Ga", "P", "Ga", "P", "Ga", "P", "Ga", "P", "As", "As", "As", "As", "Ga", "Ga", "Ga", "Ga", "Ga", "Ga", "Ga", "P", "P", "Ga", "P", "P", "Ga", "As", "As", "Ga", "Ga", "As", "Ga", "As", "P", "Ga", "Ga", "P", "Ga", "P", "P", "Ga", "Ga", "Rh", "Rh", "Si", "Si", "Rh", "Si", "Rh", "Rh", "Rh", "Rh", "Rh", "Rh", "Si", "Si", "Si", "Rh", "Rh", "Rh", "Si", "Si", "Si", "Si", "Si", "Si", "Si", "Si", "Si", "Rh", "Rh", "Rh", "Rh", "Rh", "Rh", "Rh", "Rh", "Rh", "Rh", "Rh", "Rh", "Si", "Si", "Si", "Si", "Si", "Si", "Si", "Si", "Si", "Si", "Si", "Si", "Rh", "Rh", "Rh", "Rh", "Rh", "Rh", "Rh", "Rh", "Rh"], "cartesian_positions_angstrom": [[0.636, 7.358, -16.025], [3.215, 3.693, -15.975], [5.85, 11.085, -15.969], [6.101, 7.392, -15.945], [0.816, 3.625, -15.817], [3.431, 11.039, -15.847], [2.56, 5.901, -15.425], [7.696, 9.632, -15.342], [5.088, 2.127, -15.298], [7.659, 1.19, -14.909], [5.164, 4.991, -14.858], [2.458, 8.673, -14.802], [2.5, 1.99, -14.396], [5.251, 9.544, -14.252], [1.536, 10.928, -14.269], [4.407, 7.323, -14.308], [7.746, 5.742, -14.19], [6.919, 3.31, -14.168], [7.066, 8.084, -13.667], [4.28, 0.448, -13.548], [1.644, 4.007, -13.456], [1.797, 6.856, -13.464], [4.296, 3.314, -13.351], [5.916, 5.565, -12.689], [3.409, 5.441, -12.323], [0.355, 9.88, -12.257], [5.83, 2.062, -11.998], [2.708, 2.085, -11.91], [7.699, 3.976, -11.827], [5.666, 8.082, -11.749], [2.186, 8.482, -11.615], [4.128, 9.942, -11.663], [0.043, 11.051, -10.045], [7.809, 5.659, -9.915], [2.039, 1.287, -9.835], [1.875, 7.067, -9.737], [5.836, 6.949, -9.717], [5.988, 1.317, -9.774], [3.805, 5.72, -9.835], [4.035, 11.129, -9.604], [1.967, 2.731, -7.918], [5.96, 2.756, -7.893], [5.914, 8.306, -7.767], [1.91, 8.298, -7.746], [3.942, 4.14, -7.974], [7.857, 9.76, -7.919], [0.034, 4.203, -7.927], [3.92, 9.67, -7.724], [7.851, 0.056, -5.918], [5.909, 6.913, -5.869], [7.872, 5.581, -5.901], [5.895, 1.417, -5.913], [3.927, 0.081, -5.858], [1.968, 6.912, -5.854], [3.938, 5.569, -5.936], [1.955, 1.409, -5.923], [7.861, 9.732, -3.931], [5.896, 8.293, -3.931], [7.861, 4.171, -3.931], [5.896, 2.732, -3.931], [3.93, 9.732, -3.931], [1.965, 8.293, -3.931], [3.93, 4.171, -3.931], [1.965, 2.732, -3.931], [7.861, 0.049, -1.965], [5.896, 6.951, -1.965], [7.861, 5.61, -1.965], [5.896, 1.39, -1.965], [3.93, 0.049, -1.965], [1.965, 6.951, -1.965], [3.93, 5.61, -1.965], [1.965, 1.39, -1.965], [7.861, 9.732, 0.0], [5.896, 8.293, 0.0], [7.861, 4.171, 0.0], [5.896, 2.732, 0.0], [3.93, 9.732, 0.0], [1.965, 8.293, 0.0], [3.93, 4.171, 0.0], [1.965, 2.732, 0.0], [7.861, 0.049, 1.965], [5.896, 6.951, 1.965], [7.861, 5.61, 1.965], [5.896, 1.39, 1.965], [3.93, 0.049, 1.965], [1.965, 6.951, 1.965], [3.93, 5.61, 1.965], [1.965, 1.39, 1.965], [7.861, 9.732, 3.931], [5.896, 8.293, 3.931], [7.861, 4.171, 3.931], [5.896, 2.732, 3.931], [3.93, 9.732, 3.931], [1.965, 8.293, 3.931], [3.93, 4.171, 3.931], [1.965, 2.732, 3.931], [7.858, 0.043, 5.897], [5.891, 6.958, 5.892], [7.85, 5.604, 5.893], [5.887, 1.375, 5.902], [3.922, 0.031, 5.919], [1.962, 6.94, 5.882], [3.934, 5.604, 5.899], [1.964, 1.383, 5.89], [7.844, 4.142, 7.845], [3.942, 4.16, 7.869], [0.005, 9.741, 7.871], [3.909, 9.738, 7.924], [5.885, 8.32, 7.841], [1.96, 8.282, 7.834], [1.973, 2.74, 7.837], [5.882, 2.703, 7.874], [7.81, 5.592, 9.79], [3.961, 5.58, 9.847], [0.034, 11.208, 9.832], [1.965, 6.872, 9.743], [5.882, 6.972, 9.781], [3.894, 11.159, 9.938], [1.977, 1.441, 9.823], [5.874, 1.346, 9.859], [1.95, 8.277, 11.616], [0.013, 9.727, 11.739], [7.771, 4.127, 11.76], [5.847, 8.347, 11.711], [1.999, 2.822, 11.764], [3.991, 4.205, 11.884], [5.858, 2.637, 11.85], [3.874, 9.757, 11.967], [1.865, 6.761, 13.499], [7.549, 5.691, 13.634], [4.017, 5.774, 13.799], [5.873, 7.279, 13.767], [0.926, 10.574, 13.812], [1.964, 1.577, 13.79], [5.66, 1.368, 13.99], [4.302, 10.283, 14.468], [0.404, 3.125, 14.657], [3.706, 1.589, 15.308], [6.152, 8.934, 15.471], [1.785, 7.657, 15.529], [6.921, 11.204, 15.554], [1.082, 5.29, 15.608], [4.384, 3.87, 15.672], [6.247, 2.336, 16.09], [0.92, 9.754, 16.119], [3.6, 5.992, 16.323], [3.578, 8.835, 16.508], [0.98, 1.408, 16.527], [6.267, 5.117, 16.578], [2.76, 11.038, 16.936], [5.404, 7.338, 17.069], [0.195, 3.655, 17.186], [7.851, 7.35, 17.248], [5.184, 11.039, 17.248], [2.634, 3.557, 17.29], [7.024, 9.5, 17.79], [4.436, 2.088, 17.819], [1.802, 5.799, 17.874], [7.097, 1.18, 18.211], [1.848, 8.62, 18.241], [4.482, 4.908, 18.288], [7.062, 5.716, 18.841], [1.844, 1.967, 18.866], [4.447, 9.42, 18.857], [6.265, 3.359, 18.874], [1.035, 10.813, 18.859], [3.654, 7.147, 18.925], [1.007, 4.162, 19.574], [3.646, 0.458, 19.593], [6.262, 7.871, 19.593], [3.662, 3.259, 19.959], [6.287, 10.667, 19.911], [1.038, 6.958, 19.938], [5.276, 5.449, 20.609], [0.002, 1.755, 20.596], [2.588, 9.182, 20.608], [2.814, 5.468, 20.613], [5.426, 1.748, 20.624], [0.179, 9.176, 20.613], [1.833, 0.254, 21.212], [4.456, 7.669, 21.224], [7.078, 3.952, 21.251], [1.837, 3.039, 21.669], [4.44, 10.457, 21.654], [7.081, 6.739, 21.678], [4.481, 3.842, 22.289], [7.085, 11.276, 22.264], [1.839, 7.566, 22.295], [3.659, 1.575, 22.308], [6.277, 9.015, 22.287], [1.04, 5.266, 22.273], [6.27, 2.301, 22.985], [1.026, 9.723, 23.015], [3.687, 6.001, 22.952], [1.057, 1.373, 23.299], [3.662, 8.802, 23.272], [6.304, 5.066, 23.411]]}, "structure_relaxed_in_r2scan": {"lattice_angstrom": [[7.861, 0.0, 0.0], [0.0, 11.122, 0.0], [-0.621, -0.035, 40.022]], "species": ["Rh", "Rh", "Rh", "Si", "Si", "Si", "Si", "Si", "Si", "Si", "Si", "Si", "Si", "Si", "Rh", "Rh", "Si", "Rh", "Rh", "Rh", "Rh", "Rh", "Rh", "Rh", "As", "As", "Ga", "Ga", "As", "Ga", "Ga", "As", "Ga", "Ga", "P", "P", "P", "P", "Ga", "Ga", "Ga", "Ga", "Ga", "Ga", "As", "As", "As", "As", "Ga", "P", "Ga", "P", "Ga", "P", "Ga", "P", "As", "Ga", "As", "Ga", "As", "Ga", "As", "Ga", "Ga", "P", "Ga", "P", "Ga", "P", "Ga", "P", "As", "Ga", "As", "Ga", "As", "Ga", "As", "Ga", "Ga", "P", "Ga", "P", "Ga", "P", "Ga", "P", "As", "Ga", "As", "Ga", "As", "Ga", "As", "Ga", "Ga", "P", "Ga", "P", "Ga", "P", "Ga", "P", "As", "As", "As", "As", "Ga", "Ga", "Ga", "Ga", "Ga", "Ga", "Ga", "P", "P", "Ga", "P", "P", "Ga", "As", "As", "Ga", "Ga", "As", "Ga", "As", "P", "Ga", "Ga", "P", "Ga", "P", "P", "Ga", "Ga", "Rh", "Rh", "Si", "Si", "Rh", "Si", "Rh", "Rh", "Rh", "Rh", "Rh", "Rh", "Si", "Si", "Si", "Rh", "Rh", "Rh", "Si", "Si", "Si", "Si", "Si", "Si", "Si", "Si", "Si", "Rh", "Rh", "Rh", "Rh", "Rh", "Rh", "Rh", "Rh", "Rh", "Rh", "Rh", "Rh", "Si", "Si", "Si", "Si", "Si", "Si", "Si", "Si", "Si", "Si", "Si", "Si", "Rh", "Rh", "Rh", "Rh", "Rh", "Rh", "Rh", "Rh", "Rh"], "cartesian_positions_angstrom": [[0.624, 7.34, -16.011], [3.185, 3.667, -15.989], [5.819, 11.072, -15.983], [6.074, 7.376, -15.961], [0.776, 3.604, -15.882], [3.387, 10.985, -15.844], [2.537, 5.893, -15.422], [7.688, 9.628, -15.368], [5.041, 2.106, -15.33], [7.602, 1.172, -14.89], [5.108, 4.993, -14.893], [2.4, 8.678, -14.768], [2.48, 1.966, -14.425], [5.23, 9.523, -14.284], [1.499, 10.952, -14.25], [4.372, 7.317, -14.35], [7.714, 5.742, -14.226], [6.882, 3.304, -14.15], [7.05, 8.069, -13.711], [4.28, 0.447, -13.562], [1.612, 3.996, -13.535], [1.774, 6.825, -13.448], [4.264, 3.293, -13.388], [5.87, 5.561, -12.713], [3.404, 5.406, -12.314], [0.306, 9.903, -12.262], [5.795, 2.049, -12.034], [2.689, 1.978, -11.975], [7.69, 4.106, -11.872], [5.691, 8.056, -11.752], [2.167, 8.512, -11.653], [4.155, 9.92, -11.66], [0.067, 11.046, -10.035], [7.861, 5.668, -9.846], [2.057, 1.29, -9.84], [1.908, 7.092, -9.729], [5.868, 6.941, -9.699], [6.028, 1.353, -9.79], [3.821, 5.728, -9.852], [4.07, 11.147, -9.625], [1.988, 2.724, -7.91], [5.962, 2.773, -7.893], [5.928, 8.296, -7.765], [1.923, 8.322, -7.745], [3.945, 4.156, -7.972], [7.857, 9.765, -7.906], [0.057, 4.195, -7.895], [3.944, 9.684, -7.737], [7.854, 0.067, -5.916], [5.916, 6.915, -5.86], [7.886, 5.594, -5.893], [5.9, 1.425, -5.913], [3.939, 0.08, -5.861], [1.98, 6.927, -5.855], [3.943, 5.575, -5.939], [1.967, 1.403, -5.917], [7.861, 9.732, -3.931], [5.896, 8.293, -3.931], [7.861, 4.171, -3.931], [5.896, 2.732, -3.931], [3.93, 9.732, -3.931], [1.965, 8.293, -3.931], [3.93, 4.171, -3.931], [1.965, 2.732, -3.931], [7.861, 0.049, -1.965], [5.896, 6.951, -1.965], [7.861, 5.61, -1.965], [5.896, 1.39, -1.965], [3.93, 0.049, -1.965], [1.965, 6.951, -1.965], [3.93, 5.61, -1.965], [1.965, 1.39, -1.965], [7.861, 9.732, 0.0], [5.896, 8.293, 0.0], [7.861, 4.171, 0.0], [5.896, 2.732, 0.0], [3.93, 9.732, 0.0], [1.965, 8.293, 0.0], [3.93, 4.171, 0.0], [1.965, 2.732, 0.0], [7.861, 0.049, 1.965], [5.896, 6.951, 1.965], [7.861, 5.61, 1.965], [5.896, 1.39, 1.965], [3.93, 0.049, 1.965], [1.965, 6.951, 1.965], [3.93, 5.61, 1.965], [1.965, 1.39, 1.965], [7.861, 9.732, 3.931], [5.896, 8.293, 3.931], [7.861, 4.171, 3.931], [5.896, 2.732, 3.931], [3.93, 9.732, 3.931], [1.965, 8.293, 3.931], [3.93, 4.171, 3.931], [1.965, 2.732, 3.931], [7.862, 0.045, 5.9], [5.895, 6.961, 5.887], [7.851, 5.608, 5.891], [5.891, 1.375, 5.897], [3.924, 0.036, 5.918], [1.963, 6.939, 5.877], [3.938, 5.61, 5.898], [1.966, 1.386, 5.885], [7.846, 4.146, 7.837], [3.948, 4.162, 7.859], [0.009, 9.746, 7.875], [3.908, 9.736, 7.913], [5.889, 8.325, 7.833], [1.958, 8.28, 7.829], [1.977, 2.743, 7.833], [5.886, 2.699, 7.874], [7.81, 5.598, 9.783], [3.967, 5.589, 9.832], [0.049, 11.216, 9.838], [1.966, 6.872, 9.743], [5.889, 6.982, 9.775], [3.901, 11.16, 9.924], [1.993, 1.448, 9.814], [5.882, 1.342, 9.852], [1.951, 8.265, 11.619], [0.03, 9.74, 11.754], [7.776, 4.12, 11.734], [5.859, 8.366, 11.695], [2.016, 2.834, 11.745], [4.009, 4.226, 11.869], [5.854, 2.628, 11.842], [3.872, 9.765, 11.965], [1.882, 6.741, 13.486], [7.574, 5.644, 13.636], [4.061, 5.814, 13.792], [5.938, 7.282, 13.737], [0.97, 10.621, 13.826], [1.971, 1.634, 13.776], [5.654, 1.376, 14.002], [4.325, 10.27, 14.483], [0.409, 3.116, 14.725], [3.72, 1.622, 15.321], [6.16, 8.912, 15.476], [1.764, 7.678, 15.507], [6.929, 11.194, 15.552], [1.084, 5.298, 15.64], [4.375, 3.898, 15.61], [6.236, 2.311, 16.125], [0.935, 9.758, 16.136], [3.596, 5.999, 16.33], [3.582, 8.85, 16.484], [0.962, 1.427, 16.583], [6.261, 5.111, 16.585], [2.739, 11.061, 17.01], [5.398, 7.348, 17.102], [0.194, 3.668, 17.234], [7.841, 7.338, 17.234], [5.179, 11.035, 17.217], [2.647, 3.575, 17.275], [7.037, 9.508, 17.803], [4.43, 2.1, 17.826], [1.797, 5.808, 17.908], [7.074, 1.167, 18.245], [1.824, 8.613, 18.23], [4.482, 4.89, 18.292], [7.069, 5.716, 18.857], [1.83, 1.988, 18.89], [4.449, 9.424, 18.862], [6.279, 3.368, 18.893], [1.024, 10.82, 18.886], [3.648, 7.151, 18.897], [1.012, 4.162, 19.597], [3.634, 0.46, 19.572], [6.258, 7.87, 19.57], [3.662, 3.24, 19.988], [6.268, 10.655, 19.946], [1.027, 6.961, 19.983], [5.25, 5.459, 20.598], [-0.018, 1.746, 20.621], [2.611, 9.177, 20.582], [2.8, 5.471, 20.642], [5.41, 1.736, 20.639], [0.172, 9.172, 20.634], [1.832, 0.245, 21.229], [4.454, 7.672, 21.224], [7.061, 3.961, 21.267], [1.829, 3.028, 21.7], [4.441, 10.463, 21.683], [7.066, 6.732, 21.706], [4.483, 3.854, 22.289], [7.076, 11.264, 22.291], [1.837, 7.57, 22.305], [3.661, 1.578, 22.352], [6.273, 8.984, 22.327], [1.024, 5.259, 22.322], [6.268, 2.307, 23.002], [1.015, 9.723, 22.985], [3.684, 6.014, 22.953], [1.056, 1.351, 23.336], [3.656, 8.799, 23.287], [6.285, 5.071, 23.476]]}}], "notes_on_the_results": {"notes": ["the search could add or remove atoms at the chemical potentials given, as if from a reservoir, and the interface energy includes what that gained; had the two crystals been their only source, with pure elements left over or the alloy's proportions shifted, the same cells would give 1.79 J/m², or less if those elements reacted in turn"]}, "run_times": ["structure search with the learned potential PET-MAD, 3 runs (149 to 197 atoms): 662 to 999 s each on 16 vCPUs (AMD EPYC).", "r²SCAN relaxation in our DFT code, 3 runs (149 to 197 atoms): 326 to 855 s each on 16 vCPUs (AMD EPYC).", "r²SCAN single point in our DFT code (158 atoms): 3,307 s on 16 vCPUs (Intel Xeon).", "r²SCAN single point in our DFT code (149 atoms): 262 s on 16 vCPUs (AMD EPYC).", "r²SCAN single point in our DFT code (197 atoms): 117 s on 60 vCPUs (Intel Xeon)."]}